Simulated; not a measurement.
{"formula": "BaCuCrS3", "space_group": "P2_1/m", "property": "magnetic ground state among collinear orders", "method": {"name": "r²SCAN", "program": "dft", "known_error": "On insulators without a U in our tests, it told rightly whether a magnet has a net moment or is an antiferromagnet in 124 of 135, missed measured ordered moments by 0.4 μB on average, and gave an order to 9 of 22 that really have none. Its competing phases and elements may have used any of our builds. Put on one zero, their energies agreed within 0.13 meV per atom in nine of ten, but about one magnetic run in fifty ended in another state."}, "notes": ["The moments are spins alone, and a site's is that within a sphere whose radius is about 0.4 of its atom's shortest bond.", "A label such as S1 counts that element's sites, in the structure's order."], "caution": "Some of these results are doubtful; see the notes after them.", "values": {"magnetic_order": "antiferromagnetic", "kind_of_order_is_decided_in_this_method": true, "net_moment_μB_per_formula_unit": 0.0, "site_moments_μB": {"Cr": [2.79, -2.79], "S1": [0.03, -0.03], "S2": [0.09, -0.09]}, "list_of_orders": [{"order": "the ground state's order (spins opposed in none of the Cr–Cr pairs at 3.61 Å, all at 6.72 Å and all at 6.89 Å)", "energy_meV_per_magnetic_atom": -3.7}, {"order": "spins opposed in none of the Cr–Cr pairs at 3.61 Å, none at 6.72 Å and all at 6.89 Å", "energy_meV_per_magnetic_atom": -3.6}, {"order": "parallel spins", "energy_meV_per_magnetic_atom": 0}, {"order": "spins opposed in none of the Cr–Cr pairs at 3.61 Å, all at 6.72 Å and none at 6.89 Å", "energy_meV_per_magnetic_atom": 0.4}, {"order": "spins opposed in all of the Cr–Cr pairs at 3.61 Å, none at 6.72 Å and all at 6.89 Å", "energy_meV_per_magnetic_atom": 18.6}]}, "structure": {"cell": {"a": 7.805, "b": 3.808, "c": 8.749, "beta": 108.74}, "sites": [["Ba", "2e", 0.2183, 0.25, 0.2595], ["Cu", "2e", 0.0811, 0.25, 0.5933], ["Cr", "2e", 0.6715, 0.25, 0.1483], ["S", "2e", 0.1255, 0.25, 0.8657], ["S", "2e", 0.5331, 0.25, 0.8601], ["S", "2e", 0.7617, 0.25, 0.4454]], "relaxed_in": "r²SCAN", "starting_structure": "a calculated one from the Alexandria database"}, "ground_state": {"method": "r²SCAN", "program": "dft", "energy_above_hull_meV_per_atom": 9}, "notes_on_the_results": {"notes": ["By their coarse meshes of k-points, the list's energies can be several meV off.", "Spins are parallel out to 6.49 Å, and opposed in all of the Cr–Cr pairs at 6.72 Å and in all at 6.89 Å. The spins form (100) layers 2.5 to 4.9 Å apart, two up and two down.", "This is the lowest state found from ten collinear starts. The list's distances and energies, per Cr, are from rougher runs with fewer k-points, on the structure relaxed from parallel spins. With the full k-points, and relaxed only where that promised a gain, this state lies 3.6 meV per Cr below parallel spins. Relaxing this order promised next to no gain, so its structure is the one to which the parallel start relaxed. The list leaves out further states, from +18.6 up.", "Without a U, the gap in r²SCAN of a compound with moments on an open d shell can be several times too narrow."]}}